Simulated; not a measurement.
{"series": "added F (3 for each (1×1) cell), on bare (110) faces of the class: compound semiconductor", "what_changes": "the material, and with it the slab's cell and thickness", "about": "These values are gathered from the members' own records, and the series may have further members that aren't given here. A pair of members is compared in the methods that have both. The methods disagree on it if two put it in opposite orders, each by more than any stated margin, and it's otherwise too close to tell if one is within that margin. Signs are counted likewise. A percentage is null where the mean size is within the margin. Agreement between methods doesn't show that they're right.", "quantities": [{"quantity": "the mean energy of 1/2 F₂(g) → F(surface), in eV", "methods_and_checks": ["r²SCAN+rVV10, on the lowest structures that a search on learned potentials and DFT's relaxations found. A mean or a change counts from the starting surface. RPBE, rev-vdW-DF2 and HSE06 are single points on the r²SCAN+rVV10 structures and lattice, and of those only rev-vdW-DF2 has dispersion. The cell keeps the untreated lattice, so a modified layer can be strained. Energies have no zero-point, thermal or spin–orbit terms, and none is a barrier. Against measurements, r²SCAN+rVV10 overbound atoms on metals by a mean 12% of their bonds (28% for halogens), where RPBE erred by 5%, and its shifts of levels were off by 38%. Both missed our marks. No binding energy was checked on a semiconductor."], "members": [{"member": "bare GaAs(110), at 13.3 per nm²", "note": "Back bonds broken in the cell: 18. Added atoms that lie beneath a neighbour: 10. Atoms other than H, N, O, S and halogens that lie over 1.2 Å from the starting places that they best match: 3 As (up to 4.4 Å) and 3 Ga (up to 6.1 Å; 3 lifted by over 1.5 Å, and at most 4.3). New bonds among the surface's own atoms: 9 As–As.", "r²SCAN+rVV10": -3.54, "RPBE": -3.03, "rev-vdW-DF2": -3.29, "HSE06": -3.34}, {"member": "bare InP(110), at 12.2 per nm²", "note": "Back bonds broken in the cell: 7. Added atoms that lie beneath a neighbour: 7. Atoms other than H, N, O, S and halogens that lie over 1.2 Å from the starting places that they best match: 3 P (up to 3.7 Å; 2 lifted by over 1.5 Å, and at most 1.7). New bonds among the surface's own atoms: 1 P–P.", "r²SCAN+rVV10": -3.54, "RPBE": -3.01, "rev-vdW-DF2": -3.29, "HSE06": -3.35}], "agreement": {"margin": 0.03, "all methods": {"on_each_member's_sign": {"agree": 2, "disagree": 0}, "on_each_pair's_order": {"agree": 0, "disagree": 0, "too_close_to_tell": 1}}, "RPBE against r²SCAN+rVV10": {"on_each_member's_sign": {"agree": 2, "disagree": 0}, "on_each_pair's_order": {"agree": 0, "disagree": 0, "too_close_to_tell": 1}, "mean_difference": 0.52, "mean_absolute_difference_as_percent_of_the_mean_size": 14.7, "mean_absolute_difference_in_changes_between_members_as_percent_of_their_mean_size": null}, "rev-vdW-DF2 against r²SCAN+rVV10": {"on_each_member's_sign": {"agree": 2, "disagree": 0}, "on_each_pair's_order": {"agree": 0, "disagree": 0, "too_close_to_tell": 1}, "mean_difference": 0.25, "mean_absolute_difference_as_percent_of_the_mean_size": 7.1, "mean_absolute_difference_in_changes_between_members_as_percent_of_their_mean_size": null}, "HSE06 against r²SCAN+rVV10": {"on_each_member's_sign": {"agree": 2, "disagree": 0}, "on_each_pair's_order": {"agree": 0, "disagree": 0, "too_close_to_tell": 1}, "mean_difference": 0.195, "mean_absolute_difference_as_percent_of_the_mean_size": 5.5, "mean_absolute_difference_in_changes_between_members_as_percent_of_their_mean_size": null}}}, {"quantity": "the rise of the vacuum level over the slab's inside, in eV", "methods_and_checks": ["r²SCAN+rVV10, on the lowest structures that a search on learned potentials and DFT's relaxations found. A mean or a change counts from the starting surface. RPBE, rev-vdW-DF2 and HSE06 are single points on the r²SCAN+rVV10 structures and lattice, and of those only rev-vdW-DF2 has dispersion. The cell keeps the untreated lattice, so a modified layer can be strained. Energies have no zero-point, thermal or spin–orbit terms, and none is a barrier. Against measurements, r²SCAN+rVV10 overbound atoms on metals by a mean 12% of their bonds (28% for halogens), where RPBE erred by 5%, and its shifts of levels were off by 38%. Both missed our marks. No binding energy was checked on a semiconductor. A rebuilt layer's shift of levels depends on the structure that its search ended in, which all the methods share. In 76 such layers a second search moved it by a mean 22% (0.24 eV) in r²SCAN+rVV10, and by up to 2 eV, with a change of sign. It moved 78 plain overlayers' shifts by a mean 4%, and seven of those by 0.05 to 0.5 eV."], "members": [{"member": "bare GaAs(110), at 13.3 per nm²", "r²SCAN+rVV10": 1.71, "RPBE": 1.7, "rev-vdW-DF2": 1.72, "HSE06": 1.79}, {"member": "bare InP(110), at 12.2 per nm²", "r²SCAN+rVV10": 0.82, "RPBE": 0.85, "rev-vdW-DF2": 0.89, "HSE06": 0.87}], "agreement": {"margin": 0.03, "all methods": {"on_each_member's_sign": {"agree": 2, "disagree": 0}, "on_each_pair's_order": {"agree": 1, "disagree": 0}}, "RPBE against r²SCAN+rVV10": {"on_each_member's_sign": {"agree": 2, "disagree": 0}, "on_each_pair's_order": {"agree": 1, "disagree": 0}, "mean_difference": 0.01, "mean_absolute_difference_as_percent_of_the_mean_size": 1.6, "mean_absolute_difference_in_changes_between_members_as_percent_of_their_mean_size": 4.5}, "rev-vdW-DF2 against r²SCAN+rVV10": {"on_each_member's_sign": {"agree": 2, "disagree": 0}, "on_each_pair's_order": {"agree": 1, "disagree": 0}, "mean_difference": 0.04, "mean_absolute_difference_as_percent_of_the_mean_size": 3.2, "mean_absolute_difference_in_changes_between_members_as_percent_of_their_mean_size": 6.7}, "HSE06 against r²SCAN+rVV10": {"on_each_member's_sign": {"agree": 2, "disagree": 0}, "on_each_pair's_order": {"agree": 1, "disagree": 0}, "mean_difference": 0.065, "mean_absolute_difference_as_percent_of_the_mean_size": 5.1, "mean_absolute_difference_in_changes_between_members_as_percent_of_their_mean_size": 3.4}}}]}